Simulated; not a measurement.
{"formula": "EuMnO3", "space_group": "Pnma", "property": "relaxed structure and ground state", "method": {"name": "r²SCAN0", "program": "dft", "in_general": "The crystal is relaxed with density functional theory in a plane-wave PAW code, using r²SCAN0, a hybrid of r²SCAN with a quarter of exact exchange, with spin. DFT starts from a learned potential's guess (PET-MAD or PET-OMat) where that lies near the starting structure, and from the starting structure too where the guess goes far. A few collinear magnetic orders are tried wherever a moment survives, and the relaxation keeps the starting symmetry unless such an order lowers it. All this is at 0 K, for perfectly ordered crystals, without zero-point energy, spin–orbit coupling, a Hubbard U or long-range dispersion forces. Here r²SCAN relaxes each crystal first and searches its magnetic orders. r²SCAN0 then relaxes it again on a coarser k-mesh, and its energy is corrected to the usual mesh by the change that r²SCAN shows between the two. In HSE06, where we tested it, that leaves an error of about 2 meV per atom in an insulator, and up to 20 in a metal. Where both functionals give a crystal no moments and a gap of over 0.15 eV, and r²SCAN shows that the coarser mesh displaces its structure, that is corrected in the same way."}, "notes": ["Eu's 4f electrons are in the valence. Functionals often place such levels poorly, and we haven't tested r²SCAN0 on them."], "caution": "Some of these results are doubtful; see the notes after them.", "structure": {"cell": {"a": 5.845, "b": 7.405, "c": 5.341}, "sites": [["Eu", "4c", 0.0755, 0.25, 0.4887], ["Mn", "4a", 0, 0, 0], ["O", "4c", 0.4687, 0.25, 0.5983], ["O", "8d", 0.1721, 0.5468, 0.707]], "relaxed_in": "r²SCAN0", "starting_structure": "a measured one from the Crystallography Open Database", "before_relaxation": {"space_group": "Pnma", "cell": {"a": 5.866, "b": 7.448, "c": 5.34}, "sites": [["Eu", "4c", 0.0759, 0.25, 0.4841], ["Mn", "4a", 0, 0, 0], ["O", "4c", 0.47, 0.25, 0.6], ["O", "8d", 0.1746, 0.5487, 0.7065]]}}, "values": {"volume_Å3_per_atom": 11.56, "density_g_per_cm3": 7.32, "formation_energy_eV_per_atom": -2.694, "band_gap_eV": 3.1, "least_direct_gap_eV": 3.1, "magnetic_order": "ferrimagnetic", "net_spin_moment_μB_per_formula_unit": 2.0, "largest_atomic_spin_moment_μB": 5.9}, "measured": ["Measured at an unlisted temperature: a = 5.866 Å, b = 7.448 Å and c = 5.340 Å (Mori et al., Materials Letters 54, 238, 2002; COD 1531803). The relaxed volume is 0.9% smaller. In the measured cell, the relaxed fractional coordinates put every atom within 0.03 Å of its measured place."], "notes_on_the_results": {"notes": ["Relaxed EuMnO₃: space group Pnma, 20 atoms in the primitive cell, 11.56 Å³ per atom, 7.32 g/cm³", "Neighbours: Eu has 8 O at 2.29 to 2.59 Å [1 more O at 3.20 Å]. Mn has 6 O (2 at 1.89, 2 at 1.93 and 2 at 2.24 Å) [MnO₆ octahedron, uneven bonds, angles 86 to 94°]. O1 has 2 Mn at 1.93 Å (147° apart) and 2 Eu at 2.29 and 2.37 Å. O2 has 2 Mn at 1.89 and 2.24 Å and 3 Eu (1 at 2.33, 1 at 2.55 and 1 at 2.59 Å). The shortest Eu–Mn distance is 3.10 Å, Mn–Mn 3.70 Å and Eu–Eu 3.81 Å.", "DFT ends in this structure both from the starting structure and from a learned potential's guess. Those two relaxations were in r²SCAN, from whose result r²SCAN0 went on.", "Formation energy: −2.694 eV per atom, from distorted bcc Eu (space group Cmme, antiferromagnetic in the lowest state that our search found in r²SCAN0), antiferromagnetic δ-Mn (space group Im-3m, not its usual form) and O₂ molecules.", "A moment of about 6 μB marks Eu as trivalent, or nearly so. The real trivalent ion has no moment in its ground state, since its orbital moment, which is left out here, cancels its spin. Functionals also tend to put its one empty majority-spin 4f level too low, which can make a gap far too narrow.", "Magnetism: ferrimagnetic, with a net moment of 2.00 μB per formula unit (μ₀M = 0.403 T). Spins are opposed in all of the Eu–Mn pairs at 3.10 Å and in all at 3.23 Å. The pairs of Mn spins that O bridges at over 140° are Mn–O–Mn at 3.70 Å (147°) and 3.96 Å (147°). The moments within atomic spheres, whose radii are about 0.4 of each atom's shortest bond and so grow with it, are Eu 5.90, Mn −3.34, O1 −0.04, O2 −0.08 μB. r²SCAN searched the magnetic orders from 43 collinear starts, and its best with opposed spins was then relaxed in r²SCAN0, as were parallel spins. In r²SCAN0 it lies 10.2 meV per Eu or Mn atom below them. r²SCAN ranked the orders without a gap, which changes the couplings, so an order that wasn't tried in r²SCAN0 may lie lower. In r²SCAN itself, the best order with opposed spins lies 4.2 meV per Eu or Mn atom below parallel spins.", "r²SCAN0 began from r²SCAN's result, and ran on a coarser k-mesh. r²SCAN makes this crystal a metal, unlike r²SCAN0, so it can't correct the energy for that mesh, which may leave it off by a few meV per atom.", "r²SCAN had relaxed the crystal to 11.24 Å³ per atom.", "The first relaxation, in r²SCAN, ended with no gap, so r²SCAN0 was also started from the starting structure. That start ended within 4 meV per atom of the first, which is too near to rank them on these k-meshes. The first one's result is given.", "Band gap (r²SCAN0): 3.10 eV, direct, at Γ. Both edges belong to the minority spin. On this structure r²SCAN has no gap."], "on_the_method": {"caveats": ["A moment of about 6 μB marks Eu as trivalent, or nearly so. The real trivalent ion has no moment in its ground state, since its orbital moment, which is left out here, cancels its spin. Functionals also tend to put its one empty majority-spin 4f level too low, which can make a gap far too narrow."]}}, "run_times": {"this_calculation": ["r²SCAN single point, 20 runs (20 atoms, spin-polarised): from 16 s (72 k-points, light settings) to 86 s (64 k-points) on 4 vCPUs, summing to 13 min.", "r²SCAN single point, 76 runs (spin-polarised): from 8 s (20 atoms, 72 k-points, light settings) to 2.4 min (20 atoms, 392 k-points) on 16 vCPUs, summing to 31 min.", "r²SCAN relaxation, 12 runs (20 atoms, spin-polarised): from 24 s (72 k-points, 4 steps) to 5.8 min (392 k-points, 6 steps) on 16 vCPUs, summing to 22 min.", "r²SCAN single point, 7 runs (spin-polarised, light settings): from 3.6 min (20 atoms, 90 k-points) to 13 min (40 atoms, 48 k-points) on 16 vCPUs, summing to 53 min.", "r²SCAN+U single point, 26 runs (20 atoms, spin-polarised): from 17 s (36 k-points) to 93 s (96 k-points, light settings) on 4 vCPUs, summing to 14 min.", "r²SCAN+U single point, 44 runs (spin-polarised): from 8 s to 1.7 min (both of those: 20 atoms, 72 k-points, light settings) on 16 vCPUs, summing to 18 min.", "r²SCAN+U search for the lowest filling of the orbitals, 4 runs (20 atoms, 18 k-points, spin-polarised, light settings): 50 s to 5.1 min each on 4 vCPUs, summing to 12 min.", "r²SCAN+U single point, 4 runs (20 atoms, 90 k-points, spin-polarised, light settings): 55 s to 2.5 min each on 16 vCPUs (AMD EPYC), summing to 6.6 min.", "r²SCAN0 single point, 7 runs (20 atoms, 64 k-points, spin-polarised): 6.9 to 24 min each on 16 vCPUs, summing to 1.8 h.", "PBEsol+U single point, 18 runs (20 atoms, 18 k-points, spin-polarised): 9 to 24 s each on 4 vCPUs, summing to 5.4 min.", "PBEsol+U search for the lowest filling of the orbitals, 5 runs (20 atoms, 18 k-points, spin-polarised, light settings): 2.7 to 3.6 min each on 4 vCPUs, summing to 16 min.", "r²SCAN0 relaxation, 2 runs (20 atoms, 64 k-points, spin-polarised): 17 min (2 steps) and 89 min (11 steps) on 16 vCPUs.", "r²SCAN0 relaxation, 5 runs (20 atoms, 64 k-points, spin-polarised): from 2.0 min (2 steps) to 12 min (12 steps) on 16 vCPUs, summing to 33 min.", "r²SCAN0 single point, 4 runs (20 atoms, spin-polarised): from 79 s to 2.8 min (both of those: 64 k-points) on 16 vCPUs, summing to 7.4 min.", "r²SCAN single point with band energies, 2 runs (20 atoms, 420 k-points, spin-polarised): 20 s (bands at 21 k-points) and 55 s (bands at 180 k-points) on 16 vCPUs.", "r²SCAN0 single point with band energies (20 atoms, 90 k-points, bands at 8 k-points, spin-polarised): 2.5 min on 16 vCPUs (AMD EPYC).", "Together these used 107 vCPU-hours."]}}